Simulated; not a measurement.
{"material": "amorphous Ti₀.₉Zn₀.₁O₁.₉ on GaN", "family": "amorphous insulators on GaN and silicon carbide", "design": {"channel": "GaN", "host": "Ti", "guest": "Zn", "share": 0.1, "nitrogen": 0}, "what": "one cell of amorphous Ti₀.₉Zn₀.₁O₁.₉", "formula": "Ti33Zn4O70", "method": "Quenched from the melt with the learned potential PET-MAD, which also gave the vibrations, and relaxed with its cell in r²SCAN (our DFT code). The gap with vibrations is from one snapshot, so its difference from the gap at rest is noisy. A gap is at Γ. It passes over one filled level for every 20 anions, and up to as many empty ones that are spread over fewer than ten atoms. Our DFT code is version 0.2.0, and VASP is version 6.6.1, in our patched build r10. PET-MAD gives forces in two ways, as the gradient of its energy and by a quicker direct prediction, which needn't agree with it. This cell was quenched with the gradient, and the glasses in the method's own check against measurements with the direct forces. The optical permittivity is from r²SCAN in VASP.", "check_against_measurements": {"summary": "Barriers for holes were compared with 18 photoemission values from three groups, mostly of simple oxides on GaN. A change of insulator within one group's values was 0.63 eV off, against 1.03 eV for predicting no change, but among the metal oxides alone it was hardly better than predicting no change. Barriers for electrons failed the same check (1.6 eV off, no better than no change), and oxynitrides, the interface's own dipole and the other properties are unchecked.", "properties": {"barrier for holes": {"bar": "missed, with an error in a change of 0.63 eV, where 0.5 was allowed and predicting no change gives 1.03", "least_change_taken_as_resolved": "0.65 eV"}}, "failed": {"barrier for electrons": "an error in a change of 1.63 eV, against a bar of 0.50 and 1.60 for predicting no change"}}, "known_limit": "Against 12 measured cases on GaN and SiC, ten of this method's conduction edges were within about 0.8 eV, as often high as low. MgO's was about 3 eV too low, and that of an oxide of Al and Ti 1.5 eV too high. So a change in the barrier for electrons between insulators was no better than predicting none.", "caveats": ["By our own rule, a cell is partly crystallised if its cations' strongest Bragg peak is over half a perfect crystal's. Glassy ones have 0.15 to 0.4 of it, and some lie between.", "The hybrid's gaps of these glasses can miss those of real films by about 2 eV either way. Silica's is 9.9 eV against a measured 8.9 (Afanas'ev and Stesmans, 2000), and MgO's barriers on GaN are 2.3 eV for holes and 0.1 for electrons, against a measured 1.2 and 2.8 (Supardan and colleagues, 2019)."], "quench_ps": 14.7, "partly_crystallised": false, "density_g_cm3": 3.541, "optical_permittivity_zz": 4.773, "gap_ev": {"r2scan": 3.293, "hse06": 4.492, "dielectric_dependent_pbe0": 4.872, "dielectric_dependent_pbe0_with_vibrations": 4.754}, "cations": {"Ti": {"anions_around": 5.364, "median_bond_angstrom": 1.917}, "Zn": {"anions_around": 4.0, "median_bond_angstrom": 1.979}}, "largest_force_left_ev_angstrom": 0.043, "structure_from_learned_potential": {"lattice_angstrom": [[11.149, 0.0, 0.0], [0.0, 11.149, 0.0], [0.0, 0.0, 11.149]], "sites_fractional": [["O", 0.9261, 0.2852, 0.7261], ["O", 0.3491, 0.77, 0.381], ["O", 0.8341, 0.2484, 0.5016], ["O", 0.4378, 0.3343, 0.9985], ["O", 0.5937, 0.7013, 0.4558], ["O", 0.7981, 0.7937, 0.0138], ["Zn", 0.5638, 0.144, 0.4984], ["Zn", 0.2325, 0.787, 0.9115], ["Ti", 0.1977, 0.8324, 0.3937], ["O", 0.4654, 0.5267, 0.3721], ["Ti", 0.5219, 0.7698, 0.7881], ["O", 0.7967, 0.7805, 0.4786], ["O", 0.8847, 0.6673, 0.2941], ["Ti", 0.8755, 0.5037, 0.2221], ["Ti", 0.5688, 0.2475, 0.089], ["O", 0.2258, 0.3635, 0.0443], ["Ti", 0.6534, 0.7921, 0.0966], ["O", 0.5802, 0.3036, 0.4233], ["O", 0.6646, 0.86, 0.7293], ["O", 0.4573, 0.9425, 0.7941], ["Ti", 0.4354, 0.6876, 0.4865], ["Ti", 0.9566, 0.7234, 0.4306], ["Ti", 0.4996, 0.5298, 0.1978], ["O", 0.0113, 0.0631, 0.6431], ["O", 0.3486, 0.0684, 0.5923], ["O", 0.0821, 0.8407, 0.0091], ["Ti", 0.7066, 0.6959, 0.3439], ["O", 0.0116, 0.0287, 0.1524], ["O", 0.1906, 0.1191, 0.0448], ["O", 0.1238, 0.5177, 0.6681], ["Ti", 0.6349, 0.037, 0.7565], ["O", 0.3587, 0.1755, 0.8378], ["O", 0.5515, 0.7989, 0.9514], ["O", 0.7806, 0.0048, 0.6074], ["Zn", 0.0386, 0.2015, 0.0951], ["O", 0.7226, 0.8391, 0.2469], ["Ti", 0.7222, 0.5449, 0.7113], ["O", 0.8251, 0.6754, 0.71], ["O", 0.1427, 0.7271, 0.7393], ["Ti", 0.0764, 0.5208, 0.9724], ["O", 0.355, 0.2919, 0.2742], ["O", 0.9622, 0.5913, 0.541], ["O", 0.2461, 0.4467, 0.3873], ["Ti", 0.7258, 0.3768, 0.4321], ["Ti", 0.6574, 0.006, 0.269], ["Ti", 0.0783, 0.3503, 0.7061], ["Ti", 0.8181, 0.2795, 0.8756], ["O", 0.8098, 0.0402, 0.3247], ["O", 0.3401, 0.5906, 0.5861], ["O", 0.2095, 0.9207, 0.2503], ["Ti", 0.0786, 0.9215, 0.6826], ["O", 0.8458, 0.3426, 0.2979], ["Ti", 0.2765, 0.5928, 0.7332], ["Ti", 0.9407, 0.7927, 0.9355], ["O", 0.5702, 0.3874, 0.1845], ["O", 0.7717, 0.1456, 0.778], ["O", 0.7658, 0.4501, 0.8367], ["O", 0.2099, 0.9445, 0.7767], ["O", 0.9786, 0.8038, 0.599], ["O", 0.7177, 0.454, 0.5781], ["O", 0.5504, 0.1452, 0.6678], ["O", 0.9193, 0.2433, 0.9842], ["Ti", 0.4107, 0.3758, 0.411], ["Ti", 0.1116, 0.5071, 0.4702], ["O", 0.0166, 0.5081, 0.1199], ["O", 0.3168, 0.9112, 0.0124], ["O", 0.0256, 0.1356, 0.3943], ["O", 0.196, 0.2472, 0.6965], ["Zn", 0.6646, 0.4756, 0.9848], ["O", 0.0183, 0.8723, 0.3764], ["Ti", 0.3582, 0.4834, 0.9816], ["Ti", 0.8708, 0.1502, 0.6326], ["O", 0.017, 0.4731, 0.349], ["O", 0.1999, 0.8916, 0.5524], ["O", 0.3885, 0.3227, 0.5619], ["O", 0.9386, 0.8793, 0.7979], ["O", 0.6445, 0.1498, 0.1882], ["O", 0.219, 0.6024, 0.9583], ["O", 0.7278, 0.5241, 0.3482], ["Ti", 0.32, 0.2137, 0.9866], ["O", 0.78, 0.5207, 0.1026], ["O", 0.5077, 0.5501, 0.0145], ["Ti", 0.8041, 0.8424, 0.6339], ["O", 0.0681, 0.4032, 0.8632], ["Ti", 0.2309, 0.3822, 0.2225], ["O", 0.6094, 0.0503, 0.9131], ["O", 0.338, 0.5181, 0.1633], ["O", 0.1286, 0.6808, 0.4159], ["O", 0.5843, 0.6222, 0.7477], ["O", 0.5655, 0.017, 0.3937], ["Ti", 0.3389, 0.9263, 0.6676], ["Ti", 0.9855, 0.2943, 0.383], ["Ti", 0.0029, 0.6539, 0.6959], ["Ti", 0.4775, 0.9672, 0.9827], ["O", 0.3629, 0.7204, 0.8079], ["Ti", 0.3552, 0.2073, 0.6754], ["O", 0.9799, 0.6367, 0.8843], ["O", 0.6776, 0.2918, 0.9753], ["O", 0.4423, 0.8075, 0.6086], ["O", 0.566, 0.9318, 0.1257], ["O", 0.3423, 0.4686, 0.8136], ["O", 0.5967, 0.6696, 0.2001], ["Ti", 0.1711, 0.9608, 0.0991], ["O", 0.0929, 0.2891, 0.2389], ["Ti", 0.9641, 0.0147, 0.308], ["O", 0.4385, 0.1207, 0.0612], ["O", 0.0577, 0.3504, 0.527]]}, "structure_after_r2scan": {"lattice_angstrom": [[11.286, 0.366, 0.072], [0.366, 11.301, 0.012], [0.072, 0.012, 10.9]], "sites_fractional": [["O", 0.9298, 0.2767, 0.7275], ["O", 0.3433, 0.761, 0.3763], ["O", 0.8329, 0.246, 0.5032], ["O", 0.4319, 0.3326, 0.0028], ["O", 0.5919, 0.6943, 0.463], ["O", 0.8034, 0.7965, 0.022], ["Zn", 0.5679, 0.1569, 0.4931], ["Zn", 0.2394, 0.7911, 0.9151], ["Ti", 0.1916, 0.8268, 0.3931], ["O", 0.4657, 0.5297, 0.3735], ["Ti", 0.5152, 0.7722, 0.7856], ["O", 0.7896, 0.7799, 0.479], ["O", 0.881, 0.6651, 0.2937], ["Ti", 0.8761, 0.5049, 0.2222], ["Ti", 0.5665, 0.2507, 0.0881], ["O", 0.2197, 0.3787, 0.0414], ["Ti", 0.654, 0.7921, 0.0949], ["O", 0.5884, 0.3111, 0.4235], ["O", 0.6545, 0.866, 0.7226], ["O", 0.4369, 0.9344, 0.8], ["Ti", 0.4337, 0.6811, 0.4857], ["Ti", 0.9531, 0.7262, 0.4272], ["Ti", 0.4975, 0.5363, 0.1949], ["O", 0.0121, 0.0561, 0.6434], ["O", 0.3389, 0.0671, 0.5931], ["O", 0.0909, 0.8403, 0.0159], ["Ti", 0.7024, 0.6927, 0.3459], ["O", 0.0096, 0.036, 0.1424], ["O", 0.1933, 0.1242, 0.0434], ["O", 0.1253, 0.5143, 0.6714], ["Ti", 0.6469, 0.043, 0.7489], ["O", 0.3621, 0.1689, 0.8412], ["O", 0.5545, 0.7986, 0.9504], ["O", 0.7845, 0.0046, 0.6171], ["Zn", 0.0406, 0.2051, 0.0947], ["O", 0.7126, 0.835, 0.2532], ["Ti", 0.7291, 0.551, 0.7107], ["O", 0.8265, 0.6786, 0.7145], ["O", 0.1422, 0.7245, 0.7297], ["Ti", 0.0874, 0.5121, 0.9754], ["O", 0.3579, 0.2971, 0.2688], ["O", 0.9623, 0.5928, 0.5403], ["O", 0.252, 0.4517, 0.3909], ["Ti", 0.7319, 0.3767, 0.4325], ["Ti", 0.6579, 0.0043, 0.2683], ["Ti", 0.0754, 0.3494, 0.7075], ["Ti", 0.8192, 0.2843, 0.8749], ["O", 0.8105, 0.0339, 0.3188], ["O", 0.3445, 0.5887, 0.5884], ["O", 0.2015, 0.9271, 0.2544], ["Ti", 0.0732, 0.9115, 0.6857], ["O", 0.8582, 0.3446, 0.297], ["Ti", 0.277, 0.5909, 0.7373], ["Ti", 0.9493, 0.7921, 0.9476], ["O", 0.5675, 0.3906, 0.1868], ["O", 0.7675, 0.1555, 0.7771], ["O", 0.7704, 0.453, 0.8379], ["O", 0.2014, 0.9332, 0.7823], ["O", 0.9723, 0.8032, 0.598], ["O", 0.7264, 0.4567, 0.5783], ["O", 0.5431, 0.1417, 0.6656], ["O", 0.9144, 0.2471, 0.9905], ["Ti", 0.4155, 0.3786, 0.4049], ["Ti", 0.1081, 0.5078, 0.4717], ["O", 0.0181, 0.5174, 0.1206], ["O", 0.3195, 0.9129, 0.019], ["O", 0.0231, 0.1329, 0.3894], ["O", 0.2005, 0.2526, 0.7036], ["Zn", 0.665, 0.4755, 0.9873], ["O", 0.0124, 0.8681, 0.3685], ["Ti", 0.3591, 0.4858, 0.9796], ["Ti", 0.873, 0.1488, 0.6343], ["O", 0.0275, 0.4723, 0.3422], ["O", 0.1942, 0.8886, 0.55], ["O", 0.3907, 0.3094, 0.5512], ["O", 0.9422, 0.8753, 0.808], ["O", 0.6426, 0.1477, 0.1853], ["O", 0.2204, 0.6008, 0.9489], ["O", 0.7322, 0.5231, 0.346], ["Ti", 0.3189, 0.2162, 0.9895], ["O", 0.7826, 0.519, 0.0994], ["O", 0.5051, 0.5483, 0.0108], ["Ti", 0.7972, 0.8392, 0.6341], ["O", 0.0532, 0.4016, 0.8663], ["Ti", 0.2296, 0.3914, 0.2261], ["O", 0.6041, 0.0423, 0.905], ["O", 0.3372, 0.5198, 0.1638], ["O", 0.1248, 0.6783, 0.4171], ["O", 0.5886, 0.6262, 0.7431], ["O", 0.5686, 0.0226, 0.3976], ["Ti", 0.3309, 0.9258, 0.6684], ["Ti", 0.9975, 0.2928, 0.3788], ["Ti", 0.0056, 0.6546, 0.6998], ["Ti", 0.4744, 0.9709, 0.9818], ["O", 0.365, 0.7108, 0.8131], ["Ti", 0.359, 0.2014, 0.6738], ["O", 0.989, 0.64, 0.8869], ["O", 0.6724, 0.2952, 0.9725], ["O", 0.4341, 0.804, 0.6095], ["O", 0.5673, 0.9349, 0.1245], ["O", 0.3466, 0.4605, 0.8099], ["O", 0.5965, 0.6694, 0.1976], ["Ti", 0.1727, 0.965, 0.0978], ["O", 0.1051, 0.287, 0.2376], ["Ti", 0.9651, 0.015, 0.3014], ["O", 0.4382, 0.1221, 0.0643], ["O", 0.0569, 0.3514, 0.5266]]}, "run_times": ["r²SCAN and HSE06 on the channel's crystal in our DFT code (4 atoms): 11 s on 16 vCPUs (Intel Xeon).", "melt and quench of the insulator on the channel with PET-MAD, 10 runs (290 atoms): 665 to 1,755 s each on 16 vCPUs (AMD EPYC, Intel Xeon).", "r²SCAN relaxation of the stack in our DFT code, 10 runs (380 atoms): 448 to 1,219 s each on 16 vCPUs (AMD EPYC, Intel Xeon).", "melt, quench and vibrations of the glass with PET-MAD, on its energy's gradient, 6 runs (107 atoms): 3,461 to 3,886 s each on 4 vCPUs (AMD EPYC).", "r²SCAN relaxation of the glass in our DFT code, 6 runs (107 atoms): 216 to 431 s each on 16 vCPUs (AMD EPYC).", "levels of the glass in our DFT code, once with HSE06 and twice with dielectric-dependent PBE0, 6 runs (107 atoms): 321 to 784 s each on 16 vCPUs (AMD EPYC, Intel Xeon)."]}